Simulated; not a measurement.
{"formula": "LiCa2FeN2", "space_group": "P4_2/mnm", "property": "electric field gradients and quadrupole couplings", "method": {"name": "r²SCAN", "program": "dft", "known_error": "In our tests on 74 crystals, none a known magnet or with a U, 83 quadrupole couplings lay typically 10% from the measured ones, but small ones can be far off, and in four salts with nearly degenerate d orbitals Fe's Mössbauer splittings were mostly 1.6 to 3 times too large."}, "notes": ["The gradients are for atoms at rest. Vzz is the tensor's principal value of largest size. A coupling is the size of eQVzz/h, for the isotope's tabulated quadrupole moment Q (Stone, IAEA, INDC(NDS)-0833, 2021).", "The gradients are those of the magnetic state, whose order, uneven filling of the orbitals or slight distortion can give a site a gradient or an asymmetry that the structure's symmetry forbids. Where it makes a site's atoms differ, the largest is given. An NQR line leaves out the hyperfine field of that order, which would split it.", "The remaining notes are on the crystal's structure and ground state.", "r²SCAN can choose the wrong magnetic order, or give one to a crystal that really has none.", "r²SCAN puts the magnetic metals Cr, Fe and Co too low in energy beside many of their compounds, so this crystal's energy above the hull may be too high."], "caution": "The crystal's structure or ground state is in some doubt; see the notes after the results.", "structure": {"cell": {"a": 5.314, "c": 6.671}, "sites": [["Li", "2a", 0, 0, 0], ["Ca", "4d", 0, 0.5, 0.25], ["Fe", "2b", 0, 0, 0.5], ["N", "4f", 0.258, 0.258, 0]], "relaxed_in": "r²SCAN", "starting_structure": "a calculated one from the Materials Project"}, "values": {"sites": {"Li": {"Vzz_1e21_V_per_m2": -0.65, "asymmetry": 0.19, "isotope": "7Li", "quadrupole_coupling_size_MHz": 0.628, "highest_NQR_line_MHz": 0.316}, "Ca": {"Vzz_1e21_V_per_m2": -2.04, "asymmetry": 0.0, "isotope": "43Ca", "quadrupole_coupling_size_MHz": 2.02, "highest_NQR_line_MHz": 0.432}, "Fe": {"Vzz_1e21_V_per_m2": -18.8, "asymmetry": 0.11}, "N": {"Vzz_1e21_V_per_m2": -1.58, "asymmetry": 0.56, "Vzz_axis": "at right angles to c (along its bonds to Fe and Li)", "isotope": "14N", "quadrupole_coupling_size_MHz": 0.782, "highest_NQR_line_MHz": 0.696}}}, "ground_state": {"method": "r²SCAN", "program": "dft", "energy_above_hull_meV_per_atom": 1, "magnetic_order": "antiferromagnetic"}, "notes_on_the_results": {"notes": ["By Löwdin's projections, N's p orbital along the axis of Vzz holds 1.51 electrons, and the two across it 1.48 each on average. These counts move charge from anions to cations, so they compare only between sites with like neighbours, and to about 0.03 electron. In our tests an imbalance of under 0.2 electron followed the gradient poorly.", "The remaining notes are on the crystal's structure and ground state.", "Without a U, the gap in r²SCAN of a compound with moments on an open d shell can be several times too narrow."]}, "run_times": {"this_property": ["r²SCAN single point with electric field gradients (24 atoms, 100 k-points, spin-polarised): 22 s on 16 vCPUs (Intel Xeon).", "r²SCAN single point (24 atoms, 100 k-points, spin-polarised): 13 s on 16 vCPUs (AMD EPYC).", "Together these used 9.3 vCPU-minutes."]}}